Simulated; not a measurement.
{"material": "amorphous SiO₂/largely crystalline HfO₂ with an oxide layer of 75% Be and 25% Ta", "family": "dipole layers between amorphous silica and largely crystalline hafnia", "design": {"dopant": "Be", "codopant": "Ta", "share": 25}, "added_cations_1e14_per_cm2": {"Be": 5.44, "Ta": 1.81}, "method": "Learned potentials made this structure. NEP89 quenched the two films, and PET-MAD relaxed them, and then, with every mass set to 25 u, melted the middle of the stack at 5000 K, held it at 3200 K for 4.5 ps, cooled it to 1400 K in 9 ps and then to 100 K, and relaxed it. r²SCAN at 500 eV (PAW, Γ point, dipole correction) then relaxed it for up to 12 steps, towards 0.12 eV/Å. Atoms tagged 0 stayed where the potentials put them, and those tagged 2 moved as one body. The undoped stacks' and crystalline oxides' values were calculated beforehand in the DFT code, with the same PAW files. A threshold shift is the vacuum step of a blank, which is the same stack with a layer of HfO₂, less this stack's.", "check_against_measurements": "This method missed its check: for six elements, differences between mean shifts were 0.32 V off, where 0.25 was allowed and predicting no change gives 0.44. That supports a large change's direction, and not its size. The other quantities are unchecked. No measured shift was compared for Be.", "limits": "There is no silicon channel, gate metal or fixed charge, and the layer was put at the interface by hand. The potentials have no explicit long-range electrostatics. PET-MAD's energies favour large dipoles more than r²SCAN's do, so it probably exaggerates differences between layers. The slab's free faces can set its gap. The melt's height is fixed by an assumed volume for each oxide, which the added thickness mostly repeats.", "note": "This is one small glass. Its step scatters from glass to glass by 0.6 to 1.2 V, depending on the layer, so only the mean of many is a prediction. A state's shares are as the DFT code divides it among the atoms, and another division would give other shares.", "zero_of_the_shifts": "The blank only adds HfO₂ to HfO₂, which should shift nothing, yet its vacuum step lies 0.26 ± 0.05 V from that of the stack with no layer, for an unknown cause. So the zero of these shifts is unsure by about that much, and those from the blank were mostly more negative than the measured ones.", "threshold_shift_of_all_cells_V": {"mean": 0.172, "standard_error": 0.075, "cells": 128, "mean_from_the_stack_with_no_layer": 0.437}, "r2SCAN": {"vacuum_step_hafnia_less_silica_eV": -1.009, "slab_gap_eV": 3.197, "highest_filled_state_shares": {"Si": 0.0, "O": 0.94, "Hf": 0.05, "Be": 0.01, "Ta": 0.0}, "lowest_empty_state_shares": {"Si": 0.03, "O": 0.36, "Hf": 0.07, "Be": 0.0, "Ta": 0.54}, "threshold_shift_V": -1.295, "largest_force_left_eV_per_angstrom": 0.104, "dopants": {"Be": {"effective_coordination_number": 2.94, "oxygen_bond_angstrom": 1.563, "share_of_its_oxygens_on_Si": 0.53, "share_of_its_oxygens_on_Hf": 0.53}, "Ta": {"effective_coordination_number": 5.5, "oxygen_bond_angstrom": 1.977, "share_of_its_oxygens_on_Si": 0.33, "share_of_its_oxygens_on_Hf": 0.75}}, "Si_O_Si_bridges": 40, "oxygens_on_one_Si": 17, "O_O_bonds": 0}, "structure_from_the_learned_potentials": {"cell_angstrom": [10.5, 10.5, 28.0], "elements": "Si O Si Si Si O O Si O O Si O O O O O Si O Si O O O O Si O Si Si O O O O Si O O O Si Si Si O O O Si Si Si Si O Si O O O O O O Si O O Si O O O O O O O O O Si O O Si O O Hf Hf O O O O Hf O Hf O O O O O O O Hf O O O O Hf Hf O O O Hf Hf O O Hf Hf O O O Hf O O O O O O O Hf Hf O Hf O O O O O O O O Hf O Hf O Hf Hf O O Hf O Hf O Hf O Hf Hf O O O O Be O O O Be Ta Ta O O Be O O O Be Be Be", "tags": "0001010000011000011101010110001101000011101101101010110000110100111010112122212111221112112122221221222122112211222122111122111212112112212211111111111111111111111", "positions_angstrom": [[4.517, 4.554, 6.105], [3.075, 4.313, 6.798], [4.161, 9.939, 6.122], [6.488, 9.609, 10.931], [8.043, 7.101, 6.187], [4.082, 0.467, 10.17], [4.951, 3.144, 5.448], [3.866, 0.668, 8.603], [1.1, 3.578, 8.465], [8.564, 9.489, 8.553], [5.426, 1.963, 6.465], [9.501, 0.376, 11.058], [0.689, 10.353, 12.941], [9.339, 2.092, 8.193], [1.422, 2.11, 6.357], [8.844, 5.83, 5.591], [1.598, 0.598, 6.938], [1.322, 8.254, 14.511], [4.481, 0.661, 11.705], [6.774, 0.551, 10.214], [9.036, 8.365, 6.249], [9.708, 7.337, 12.536], [6.899, 2.22, 7.031], [4.359, 5.94, 16.006], [2.257, 0.732, 8.416], [5.831, 6.753, 10.911], [9.11, 9.539, 10.135], [7.51, 6.721, 7.685], [4.508, 1.939, 7.819], [8.569, 0.456, 6.296], [0.513, 5.952, 10.792], [0.354, 7.435, 11.314], [5.689, 4.797, 7.211], [8.625, 0.219, 13.774], [2.621, 10.382, 5.902], [6.006, 6.187, 7.984], [9.541, 4.578, 6.306], [8.461, 1.982, 6.812], [2.418, 5.997, 13.419], [5.826, 5.897, 9.554], [7.937, 8.934, 11.086], [9.264, 9.726, 7.086], [8.452, 6.343, 12.774], [7.434, 7.129, 15.671], [1.624, 3.633, 6.912], [10.326, 8.481, 10.196], [9.778, 0.591, 12.671], [5.227, 0.574, 5.65], [5.635, 8.303, 10.443], [0.638, 4.596, 6.047], [9.162, 4.82, 12.488], [5.017, 7.252, 7.263], [1.762, 8.154, 11.819], [3.93, 6.512, 13.266], [9.304, 4.631, 7.94], [4.519, 5.859, 5.114], [5.155, 7.275, 5.636], [0.322, 10.137, 7.131], [7.208, 6.439, 11.756], [3.974, 8.169, 13.549], [6.736, 7.377, 5.253], [6.879, 4.156, 16.677], [4.384, 8.617, 5.215], [4.37, 9.854, 7.761], [4.85, 5.759, 14.398], [9.761, 3.557, 10.384], [8.73, 3.283, 13.033], [8.979, 3.137, 5.79], [3.493, 0.325, 18.999], [10.008, 3.449, 8.825], [0.444, 4.385, 15.249], [7.459, 2.721, 12.135], [3.623, 2.909, 21.366], [1.708, 7.163, 18.624], [8.867, 1.498, 20.881], [3.626, 1.537, 22.841], [1.876, 4.027, 21.064], [3.59, 7.878, 19.211], [0.125, 2.913, 21.362], [7.311, 2.654, 19.129], [4.338, 1.654, 15.329], [1.723, 2.179, 17.246], [5.372, 1.499, 20.88], [3.621, 6.797, 22.811], [7.805, 0.022, 18.044], [0.023, 7.952, 19.244], [0.823, 7.171, 16.763], [1.878, 9.284, 21.052], [5.73, 3.669, 18.394], [3.387, 10.19, 15.234], [7.124, 4.358, 22.885], [3.019, 4.857, 15.885], [3.62, 4.355, 22.886], [0.127, 8.167, 21.332], [5.372, 5.505, 22.45], [8.872, 4.024, 21.07], [7.106, 8.685, 15.343], [3.63, 9.593, 22.87], [8.877, 0.243, 22.458], [8.082, 0.113, 15.738], [5.372, 4.025, 21.074], [0.126, 4.358, 22.879], [7.127, 8.164, 21.337], [0.846, 2.405, 15.365], [0.123, 6.797, 22.804], [5.369, 6.752, 20.858], [3.827, 3.303, 19.256], [8.862, 8.838, 18.483], [5.381, 9.282, 21.055], [1.876, 6.757, 20.854], [0.338, 0.49, 15.49], [2.599, 2.323, 14.616], [7.121, 1.539, 22.842], [0.128, 9.595, 22.87], [0.126, 1.538, 22.831], [0.843, 9.22, 16.189], [3.628, 8.165, 21.334], [7.121, 6.798, 22.813], [4.924, 8.944, 15.596], [6.714, 5.435, 18.776], [4.56, 2.719, 16.933], [4.964, 8.947, 17.548], [8.868, 6.754, 20.855], [7.13, 9.594, 22.876], [5.718, 2.87, 14.391], [3.449, 7.306, 16.016], [5.999, 0.36, 15.549], [1.875, 5.505, 22.443], [7.921, 6.414, 14.299], [7.121, 2.911, 21.367], [0.023, 2.499, 19.195], [1.503, 6.035, 15.2], [8.874, 5.505, 22.445], [9.338, 9.103, 16.514], [7.121, 8.124, 19.191], [5.379, 0.243, 22.459], [1.88, 1.501, 20.879], [2.755, 3.88, 17.715], [8.876, 9.282, 21.053], [1.879, 0.243, 22.456], [1.608, 5.232, 18.442], [1.654, 0.83, 18.878], [5.481, 7.127, 18.678], [8.294, 6.641, 16.944], [4.602, 6.242, 11.824], [10.204, 0.01, 18.787], [1.992, 9.36, 17.806], [3.664, 9.452, 18.36], [8.961, 1.844, 16.744], [4.45, 5.424, 17.669], [5.229, 2.114, 11.778], [6.058, 2.714, 12.94], [8.919, 1.597, 18.62], [2.264, 9.302, 13.205], [10.008, 2.243, 12.995], [5.89, 6.807, 16.299], [10.169, 4.779, 11.125], [8.218, 3.454, 14.506], [5.627, 10.108, 12.234], [3.232, 0.396, 12.637], [6.706, 1.802, 11.057], [6.922, 3.534, 15.269], [7.54, 5.362, 17.463]]}, "structure_after_r2SCAN": {"cell_angstrom": [10.5, 10.5, 28.0], "elements": "Si O Si Si Si O O Si O O Si O O O O O Si O Si O O O O Si O Si Si O O O O Si O O O Si Si Si O O O Si Si Si Si O Si O O O O O O Si O O Si O O O O O O O O O Si O O Si O O Hf Hf O O O O Hf O Hf O O O O O O O Hf O O O O Hf Hf O O O Hf Hf O O Hf Hf O O O Hf O O O O O O O Hf Hf O Hf O O O O O O O O Hf O Hf O Hf Hf O O Hf O Hf O Hf O Hf Hf O O O O Be O O O Be Ta Ta O O Be O O O Be Be Be", "tags": "0001010000011000011101010110001101000011101101101010110000110100111010112122212111221112112122221221222122112211222122111122111212112112212211111111111111111111111", "positions_angstrom": [[4.517, 4.554, 6.105], [3.075, 4.313, 6.798], [4.161, 9.939, 6.122], [6.462, 9.688, 10.858], [8.043, 7.101, 6.187], [3.998, 0.414, 10.172], [4.951, 3.144, 5.448], [3.866, 0.668, 8.603], [1.1, 3.578, 8.465], [8.564, 9.489, 8.553], [5.426, 1.963, 6.465], [9.489, 0.453, 10.97], [0.604, 10.583, 12.958], [9.339, 2.092, 8.193], [1.422, 2.11, 6.357], [8.844, 5.83, 5.591], [1.598, 0.598, 6.938], [1.087, 8.343, 14.373], [4.445, 0.71, 11.671], [6.728, 0.618, 10.12], [9.036, 8.365, 6.249], [9.628, 7.406, 12.53], [6.899, 2.22, 7.031], [4.064, 5.864, 15.786], [2.257, 0.732, 8.416], [5.75, 6.854, 10.858], [9.093, 9.583, 10.117], [7.51, 6.721, 7.685], [4.508, 1.939, 7.819], [8.569, 0.456, 6.296], [0.466, 6.023, 10.808], [0.32, 7.508, 11.332], [5.689, 4.797, 7.211], [8.378, 0.23, 13.545], [2.621, 10.382, 5.902], [6.006, 6.187, 7.984], [9.541, 4.578, 6.306], [8.461, 1.982, 6.812], [2.197, 6.079, 13.226], [5.83, 5.92, 9.553], [7.908, 9.022, 11.072], [9.264, 9.726, 7.086], [8.349, 6.44, 12.76], [7.123, 7.142, 15.588], [1.624, 3.633, 6.912], [10.287, 8.514, 10.183], [9.625, 0.662, 12.596], [5.227, 0.574, 5.65], [5.632, 8.386, 10.324], [0.638, 4.596, 6.047], [9.045, 4.913, 12.433], [5.017, 7.252, 7.263], [1.672, 8.315, 11.82], [3.718, 6.584, 13.102], [9.304, 4.631, 7.94], [4.519, 5.859, 5.114], [5.155, 7.275, 5.636], [0.322, 10.137, 7.131], [7.073, 6.561, 11.787], [3.812, 8.221, 13.475], [6.736, 7.377, 5.253], [6.492, 4.169, 16.54], [4.384, 8.617, 5.215], [4.37, 9.854, 7.761], [4.625, 5.759, 14.19], [9.763, 3.601, 10.381], [8.547, 3.393, 12.952], [8.979, 3.137, 5.79], [2.952, 0.257, 18.826], [10.008, 3.449, 8.825], [0.231, 4.348, 15.169], [7.332, 2.859, 11.985], [3.056, 2.796, 21.181], [1.192, 7.052, 18.436], [8.299, 1.386, 20.696], [3.058, 1.424, 22.655], [1.309, 3.914, 20.879], [3.043, 7.781, 19.03], [-0.443, 2.8, 21.176], [6.757, 2.522, 18.963], [4.02, 1.626, 15.023], [1.186, 2.102, 17.112], [4.805, 1.386, 20.695], [3.054, 6.684, 22.626], [7.337, -0.134, 17.78], [-0.514, 7.802, 19.045], [0.399, 7.121, 16.517], [1.311, 9.171, 20.867], [5.244, 3.6, 18.215], [2.996, 10.134, 15.086], [6.557, 4.245, 22.7], [2.781, 4.756, 15.577], [3.053, 4.242, 22.701], [-0.44, 8.054, 21.147], [4.805, 5.392, 22.265], [8.305, 3.911, 20.884], [6.73, 8.662, 15.168], [3.062, 9.48, 22.685], [8.309, 0.13, 22.273], [7.808, 0.069, 15.561], [4.804, 3.912, 20.889], [-0.441, 4.244, 22.694], [6.559, 8.051, 21.151], [0.362, 2.349, 15.207], [-0.444, 6.684, 22.619], [4.802, 6.639, 20.673], [3.312, 3.251, 19.004], [8.331, 8.646, 18.277], [4.814, 9.169, 20.87], [1.309, 6.644, 20.669], [-0.337, 0.443, 15.452], [2.149, 2.236, 14.596], [6.554, 1.426, 22.657], [-0.439, 9.482, 22.685], [-0.442, 1.425, 22.646], [0.37, 9.149, 16.035], [3.061, 8.052, 21.149], [6.554, 6.684, 22.628], [4.618, 8.922, 15.489], [6.225, 5.353, 18.689], [4.173, 2.631, 16.681], [4.457, 8.875, 17.421], [8.301, 6.641, 20.67], [6.563, 9.481, 22.69], [5.491, 2.863, 14.215], [3.077, 7.182, 15.805], [5.609, 0.312, 15.345], [1.308, 5.392, 22.258], [7.833, 6.463, 14.294], [6.554, 2.798, 21.182], [-0.548, 2.374, 19.019], [1.286, 6.032, 15.019], [8.306, 5.392, 22.26], [8.884, 8.929, 16.303], [6.566, 8.05, 19.024], [4.812, 0.13, 22.274], [1.312, 1.388, 20.694], [2.339, 3.751, 17.372], [8.309, 9.169, 20.868], [1.312, 0.13, 22.271], [1.242, 5.154, 18.104], [1.108, 0.739, 18.705], [4.947, 7.032, 18.534], [7.85, 6.67, 16.966], [4.434, 6.402, 11.665], [9.675, -0.121, 18.596], [1.491, 9.271, 17.644], [3.132, 9.379, 18.196], [8.352, 1.834, 16.603], [4.074, 5.352, 17.436], [5.15, 2.181, 11.604], [5.914, 2.823, 12.778], [8.361, 1.46, 18.466], [2.141, 9.47, 13.249], [9.802, 2.317, 12.993], [5.539, 6.808, 16.134], [10.108, 4.854, 11.106], [7.968, 3.551, 14.4], [5.596, 10.157, 12.164], [3.29, 0.592, 12.753], [6.616, 1.895, 10.919], [6.649, 3.527, 15.156], [7.089, 5.334, 17.413]]}, "run_times": ["melt and quench of 2 cells with the learned potential PET-MAD, 64 runs (163 atoms): 3,108 to 7,064 s each on 4 vCPUs (AMD EPYC).", "r²SCAN relaxation, 128 runs (163 atoms): 104 to 1,560 s each on 16 vCPUs (AMD EPYC, Intel Xeon).", "HSE06 single point, 4 runs (163 atoms): 369 to 661 s each on 16 vCPUs (AMD EPYC, Intel Xeon)."]}